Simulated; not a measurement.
{"formula": "ZnMn2O4", "space_group": "Fddd", "property": "magnetic ground state among collinear orders", "method": {"name": "r²SCAN+U (U = 1.7 eV on Mn)", "program": "dft", "known_error": "On oxides and halides with a U in our tests, it told rightly whether a magnet has a net moment or is an antiferromagnet in 158 of 184, missed measured ordered moments by 0.3 μB on average, and gave an order to 10 of 11 that really have none. Its competing phases and elements may have used any of our builds. Put on one zero, their energies agreed within 0.13 meV per atom in nine of ten, but about one magnetic run in fifty ended in another state."}, "notes": ["The moments are spins alone, and a site's is that within a sphere whose radius is about 0.4 of its atom's shortest bond.", "In our tests on oxides, the gap in r²SCAN with a U missed measured ones by 0.5 eV on average, and was about as often too wide as too narrow.", "With a U, an order of the d orbitals can distort a crystal far more than it really does."], "caution": "Some of these results are doubtful; see the notes after them.", "values": {"magnetic_order": "antiferromagnetic", "kind_of_order_is_decided_in_this_method": true, "net_moment_μB_per_formula_unit": 0.0, "site_moments_μB": {"Mn": [3.33, -3.33], "O": [0.05, -0.05]}, "list_of_orders": [{"order": "the ground state's order (spins opposed in all of the Mn–Mn pairs at 2.86 Å, half at 3.08 Å and all at 5.45 Å)", "energy_meV_per_magnetic_atom": -43}, {"order": "spins opposed in all of the Mn–Mn pairs at 2.86 Å, half at 3.08 Å and none at 5.45 Å", "energy_meV_per_magnetic_atom": -40}, {"order": "spins opposed in half of the Mn–Mn pairs at 2.86 Å, 3/4 at 3.08 Å and half at 5.45 Å", "energy_meV_per_magnetic_atom": -27}, {"order": "spins opposed in half of the Mn–Mn pairs at 2.86 Å, half at 3.08 Å and half at 5.45 Å", "energy_meV_per_magnetic_atom": -23}, {"order": "parallel spins", "energy_meV_per_magnetic_atom": 0}]}, "structure": {"origin_choice": 2, "cell": {"a": 8.056, "b": 8.125, "c": 9.265}, "sites": [["Zn", "8a", 0.125, 0.125, 0.125], ["Mn", "16d", 0.5, 0.5, 0.5], ["O", "32h", 0.0115, 0.0123, 0.7454]], "relaxed_in": "r²SCAN+U (U = 1.7 eV on Mn)", "starting_structure": "a calculated one from the Materials Project"}, "measured": ["The measured magnetic order is antiferromagnetic, two-dimensional, with k = (0.526, 1, 0), down to 0.3 K, by neutron diffraction, on a single crystal and a powder (Disseler et al., Scientific Reports, 2015).", "A real order can be non-collinear, or repeat over a longer distance than any of the few arrangements that are calculated."], "ground_state": {"method": "r²SCAN+U", "program": "dft", "energy_above_hull_meV_per_atom": 0}, "notes_on_the_results": {"notes": ["By their coarse meshes of k-points, the list's energies can be several meV off.", "The crystal's structure is within 0.1 Å of space group I4_1/amd.", "The crystal's relaxation began in space group Fd-3m with 14 atoms in the primitive cell, and didn't keep that symmetry.", "Spins are opposed in all of the Mn–Mn pairs at 2.86 Å and in half at 3.08 Å. The spins form alternating (100) layers, 2.0 Å apart.", "This is the lowest state found from 12 collinear starts. The list's distances and energies, per Mn, are from rougher runs with fewer k-points, on the structure relaxed from parallel spins. With the two compared states relaxed and with the full k-points, this state lies 44 meV per Mn below parallel spins. The list leaves out further states, from −22 up.", "The electrons with a U may settle in several states, and this is the lowest that a search found in this cell. The orbitals with a U have less symmetry than the starting structure, and the atoms were free to follow."]}}